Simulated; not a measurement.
{"formula": "BaSn2O3", "space_group": "C2", "property": "lattice thermal conductivity", "of": {"temperature_K": 600}, "method": {"name": "the phonons' Boltzmann equation with three-phonon, four-phonon and isotope scattering, and wave-like tunnelling between branches, on forces from r²SCAN", "program": "The DFT code, phono3py 4.13 and FourPhonon 1.3, with our own scripts for the force constants", "known_error": "In our tests near 300 K, some in PBEsol, crystals that were too anharmonic for this method or had imaginary modes came out at 0.3 to 4 times the measured value."}, "notes": ["The crystal is taken as perfectly ordered, and any mixing of its elements on one kind of site, as in a solid solution, would usually lower the conductivity, and greatly if their masses differ widely.", "An element's sites are numbered in the order in which the structure lists them.", "Wavevectors q are in the reciprocal axes of the conventional cell.", "The values leave out spin–orbit coupling.", "The remaining notes are on the crystal's structure and ground state.", "The gap in r²SCAN is typically 20 to 30% too narrow, by our tests."], "caution": "Some of these results are doubtful; see the notes after them.", "values": {"conductivity_W_per_m_K": null}, "structure": {"cell": {"a": 10.731, "b": 5.851, "c": 8.148, "beta": 92.01}, "sites": [["Ba", "2a", 0, 0, 0], ["Ba", "2b", 0, -0.0066, 0.5], ["Sn", "4c", 0.1772, 0.5013, 0.7225], ["Sn", "4c", 0.1781, 0.4699, 0.1982], ["O", "4c", 0.1396, 0.8496, 0.7587], ["O", "4c", 0.1401, 0.1289, 0.2627], ["O", "4c", 0.163, 0.3767, 0.9549]], "relaxed_in": "r²SCAN", "starting_structure": "a calculated one from the Open Quantum Materials Database"}, "ground_state": {"method": "r²SCAN", "program": "dft", "energy_above_hull_meV_per_atom": 92, "magnetic_order": "none"}, "notes_on_the_results": {"notes": ["The conductivity isn't settled, since at 600 K the calculated widths of its phonons are on average 8.1% of their frequencies, and we trust this perturbation theory only up to 8%. The fitted force constants give no imaginary phonon.", "The solution itself came to 0.74 W/(m K), as a mean over directions. That and the figures below may be far off, and count as no values. In our tests, crystals that were too anharmonic mostly came out at 0.4 to 0.9 times their measured conductivities, but CuI at 4 times. The force constants were fitted to the forces in 142 randomly displaced supercells, with Born charges found by perturbation theory with r²SCAN.", "By direction, the solution came to 0.86 W/(m K) along a, 0.66 along b and 0.71 along c.", "The heat capacity is 1.86 MJ/(m³ K). In displacements as large as classical thermal motion's, the cubic forces are 27% of the harmonic ones. The strongest bonds set that figure, which says little of a loosely held atom. Over all the modes, most of which carry little heat, the phonons' widths are on average 8.1% of their frequencies. Four-phonon collisions make 23% of the scattering of those that carry the heat.", "Half of the heat is carried by phonons below 29 cm⁻¹, and nine tenths below 325, in a spectrum that reaches 695 and whose widest gap runs from 542 to 604. Half is carried by free paths of over 8.5 nm, in modes that hold 0.75% of the heat capacity. Half is carried by phonons that are faster than 1.6 km/s, and half by those that live longer than 5.1 ps. These medians follow whichever modes still carry the heat, so more scattering can raise them.", "By frequency, in steps of 50 cm⁻¹ from zero, the shares of the heat are 72, 12, 4, 0, 0, 1, 1, 0, 3 and 3%, with 3% above 500. By branch, counted from the lowest at each wavevector, the first 6 carry 23, 24, 25, 3, 2 and 2%, and the other 30 together 21%.", "These are the 8 modes with the largest shares of the heat on this mesh of 770 wavevectors, each with its number of equivalent wavevectors, its frequency, speed and lifetime, and their joint share: branch 3 at q = (0, 0, 1/7), ×2, 22 cm⁻¹, 3.6 km/s, 19 ps, 4.1%; branch 3 at q = (1/5, 0, 0), ×2, 21 cm⁻¹, 3.3 km/s, 16 ps, 3.0%; branch 3 at q = (0, 1/11, 1/7), ×4, 25 cm⁻¹, 3.1 km/s, 10 ps, 2.5%; branch 3 at q = (0, 1/11, 0), ×2, 17 cm⁻¹, 3.2 km/s, 18 ps, 2.4%; branch 3 at q = (1/5, 1/11, 0), ×4, 26 cm⁻¹, 3.0 km/s, 7.0 ps, 1.8%; branch 2 at q = (0, 1/11, 1/7), ×4, 16 cm⁻¹, 2.1 km/s, 16 ps, 1.8%; branch 2 at q = (1/5, 1/11, 0), ×4, 15 cm⁻¹, 1.8 km/s, 17 ps, 1.6%; branch 3 at q = (1/5, 1/11, −1/7), ×4, 32 cm⁻¹, 2.8 km/s, 7.3 ps, 1.5%. The modes nearest Γ also stand for the longer waves that the mesh misses, so their shares, and those of the lowest frequencies, depend on the mesh. The four-phonon rates are sampled at random, so the lifetime and share of a mode that is scattered mostly that way can be far off.", "It would be 23% higher without four-phonon scattering, the same with one isotope of each element, and the same by relaxation times, which treat every collision as resisting the flow. Tunnelling between modes gives 34% of it, or 0.25 W/(m K), which is left out of the shares of the heat above. Our own correction for the longest sound waves, which phono3py's mesh samples poorly, gives 9% of the conductivity. In grains of 100 nm, whose walls scatter every phonon, it is 0.67 W/(m K), or 91% as much. That includes 0.26 W/(m K) of tunnelling, which was calculated again with the walls' scattering added to the modes' widths. Of the heat in those grains, tunnelling aside, half is carried below 32 cm⁻¹ and nine tenths below 414, and the lowest three branches carry 68%. With tunnelling, the conductivity within such a grain is 0.78 W/(m K) along a, 0.60 along b and 0.63 along c. Tunnelling isn't calculated again for the mean values without four-phonon scattering and with one isotope of each element, but is held at 0.25 W/(m K).", "By the fitted force constants, the lowest optical mode at Γ is 44 cm⁻¹, with 34% of its kinetic energy on Ba (30% on Ba1), 34% on O (25% on O3) and 32% on Sn (23% on Sn2); and the lowest mode of the waves that double the cell, at q = (0, 0, 1/2), is 20 cm⁻¹, moving the atoms mostly along b, with 55% of its kinetic energy on Sn (28% on Sn2 and 27% on Sn1), 33% on Ba (26% on Ba1) and 12% on O. Under 40 cm⁻¹ the fit can be off by tens of cm⁻¹, and can hide a weak instability. A mode can be low because its atoms are heavy, so these shares needn't show which atom is held most loosely.", "At 600 K its phonons are strongly damped. Heat then also shifts their frequencies, which is left out, and can change the value by a third or more.", "A separate calculation of its harmonic spectrum, by frozen waves, found no imaginary mode at its own wavevectors.", "The remaining notes are on the crystal's structure and ground state.", "Another structure of this formula, one from OQMD in space group C2/c, lies 8 meV per atom below the crystal."]}, "run_times": {"this_property": ["Drawing of randomly displaced supercells: 2 s on 4 vCPUs (AMD EPYC).", "r²SCAN single point, 60 runs: from 7 s to 29 s (both of those: 48 atoms, 6 k-points) on 16 vCPUs, summing to 11 min.", "r²SCAN single point, 86 runs: from 9 s (36 atoms, 4 k-points) to 46 s (36 atoms, 2×2×2 k-mesh) on 4 vCPUs, summing to 27 min.", "r²SCAN DFPT permittivity and Born charges with their ground state (12 atoms, 64 k-points, further k-points of its own for the field's response): 25 s on 16 vCPUs (AMD EPYC).", "phono3py and FourPhonon, phonon Boltzmann transport with three-phonon scattering and randomly sampled four-phonon processes, after a fit of force constants to given forces (12 atoms, 770 three-phonon q-points): 7.9 min on 16 vCPUs (AMD EPYC).", "Together these used 6.8 vCPU-hours."]}}